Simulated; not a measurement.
{"formula": "VIr2Pt", "space_group": "P4/mmm", "property": "optical response and colour of a metal", "method": {"name": "r²SCAN", "program": "dft", "known_error": "In our tests on 21 metals, its reflectance near 633 nm missed the measured one by 4 percentage points in the median, but by 19 to 28 in copper, TiN and AuAl₂, and in an earlier test by 38 in VN."}, "notes": ["The spectrum is that of independent particles, without local fields or spin–orbit coupling. The free electrons' damping isn't calculated, but taken as 0.1 eV. The transitions between bands are smeared by 0.1 eV, and their lifetimes, which would smooth peaks and dips, are left out.", "A reflectance is a flat surface's at normal incidence, and the colour is that of its mirror reflection in daylight. They and ε are means over polarisations. The film is free-standing and has that mean ε, and the sunlight is AM1.5G. The sphere is far smaller than the wavelength, and a value for a range is a mean over photon energy.", "These are the figures of the magnetic order that is given, and can change much with that order. The plasma energy and colour can be far off if the moments are false.", "The lowest plasmon is taken as the first energy at which ε₁ rises through zero with an ε₂ under 2, or under 5 if that zero is sharp.", "The remaining notes are on the crystal's structure and ground state.", "r²SCAN can give a metal moments that are too large, or that the real one lacks, and can choose the wrong order."], "values": {"unscreened_plasma_energy_of_free_electrons_eV": 6.0, "polarisation_of_plasmon_and_onset": "none, as they are those of the mean ε", "lowest_plasmon_eV": null, "interband_onset_eV": null, "reflectance_percent": {"450 nm": 68, "550 nm": 67, "633 nm": 66, "650 nm": 65}, "permittivity_at_633_nm": {"ε1": 8.3, "ε2": 53}, "interband_ε2": {"0.5 eV": 74, "0.75 eV": 34, "1 eV": 43, "1.25 eV": 40, "1.5 eV": 36, "2 eV": 52, "3 eV": 29, "5 eV": 8.0}, "colour_CIELAB": {"L*": 85, "a*": 0, "b*": -1, "C*": 1}, "sunlight_absorbed_by_an_opaque_piece_percent": 33, "daylight_through_a_10_nm_film_percent": 7, "width_of_hyperbolic_range_eV": 0.0, "absorption_of_a_small_sphere_in_water_um2_per_um3": {"400 to 700 nm": 6.3, "700 to 1350 nm": 3.2}, "mean_interband_ε2_from_800_to_2500_nm": 42}, "structure": {"cell": {"a": 3.863, "c": 3.778}, "sites": [["V", "1a", 0, 0, 0], ["Ir", "2e", 0, 0.5, 0.5], ["Pt", "1c", 0.5, 0.5, 0]], "relaxed_in": "r²SCAN", "starting_structure": "a calculated one from the Alexandria database"}, "ground_state": {"method": "r²SCAN", "program": "dft", "energy_above_hull_meV_per_atom": 56, "magnetic_order": "ferromagnetic"}, "notes_on_the_results": {"notes": ["The mean ε₁ first rises through zero at 1.05 eV, but with an ε₂ of 46 that is too damped to count as a plasmon. The mean ε has no plasmon up to 24 eV.", "Up to 8 eV, the mean ε₂ of the transitions between bands has a local peak of 52 at 2.0 eV. It is already over 1 at 0.3 eV, the lowest energy that is looked at, so no onset is given.", "The absorption of a small sphere of it in water has no strong, clear peak between 0.5 and 5 eV, but rises to 51 μm² per μm³ by 5 eV. The sphere's plasmon needs ε₁ near −3.5 and a small ε₂.", "From 0.95 eV to 1.16 eV, ε₁ is negative for one polarisation and positive for another, and that is the widest of several such stretches. But to count as hyperbolic it has to be larger in size than ε₂ in both, and no such range is 0.05 eV wide. Within that stretch it comes nearest at 0.99 eV, where ε is −3.1 + 50i across c and 2.6 + 41i along c."]}, "run_times": {"this_property": ["r²SCAN single point with independent-particle optics (4 atoms, 3,456 k-points, 75 bands, k·p interpolation between the k-points, spin-polarised): 3.6 min on 4 vCPUs (Intel Xeon)."]}}